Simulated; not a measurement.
{"formula": "BaGeO3", "space_group": "P2_12_12_1", "property": "spin–orbit splittings at the band edges", "method": {"name": "r²SCAN with spin–orbit coupling", "program": "dft", "known_error": "In our tests on 11 semiconductors with no atom heavier than tellurium, r²SCAN's split-off energies were typically 5% under the measured ones (in Carrier and Wei, arXiv:cond-mat/0403409), while its gaps are usually too narrow, and its spin splittings have had only one test against measurement (Sakano et al., arXiv:1205.3005)."}, "notes": ["The bands, and so the gap, were made self-consistent with spin–orbit coupling, with no atom moved.", "Coordinates of k are in the reciprocal axes of the conventional cell.", "The remaining notes are on the crystal's structure and ground state.", "A real form can lie above another if it is made at high pressure or temperature. DFT can also misrank two forms, as r²SCAN puts rutile above anatase, and hcp Co above bcc.", "The gap in r²SCAN is typically 20 to 30% too narrow, by our tests."], "values": {"r²SCAN_gap_without_the_coupling_eV": 4.38, "r²SCAN_gap_with_the_coupling_eV": 4.38, "valence_top_at": "near k = (0.46, 0, 0.4)", "conduction_bottom_at": "Γ", "valence_spin_splitting_meV": 4, "conduction_spin_splitting_meV": 0, "conduction_spin_splitting_coefficient_α_eV_Å": "under 0.05"}, "structure": {"cell": {"a": 4.625, "b": 5.733, "c": 12.88}, "sites": [["Ba", "4a", 0.2239, 0.1832, 0.3606], ["Ge", "4a", 0.1745, 0.8072, 0.5761], ["O", "4a", 0.2096, 0.2864, 0.9491], ["O", "4a", 0.2371, 0.1025, 0.5884], ["O", "4a", 0.2446, 0.6154, 0.6757]], "relaxed_in": "r²SCAN", "starting_structure": "a calculated one from the Materials Project"}, "ground_state": {"method": "r²SCAN", "program": "dft", "energy_above_hull_meV_per_atom": 15, "magnetic_order": "none"}, "notes_on_the_results": {"notes": ["Without the coupling, neither edge is a threefold level that lies clear of the other bands, so no split-off energy is given.", "Spins at the valence edge: the band's two branches lie 4.5 meV apart. The edge lies 0.076 Å⁻¹ from the zone-boundary point k = (0.5, 0, 0.5), where time reversal makes them meet, and 4.0 meV higher than the band there. At that point the level is fourfold, or nearly, so no one Rashba coefficient describes it.", "Spins at the conduction edge: the band's two branches lie within 1 meV of each other. Near Γ they have no splitting that is linear in k, or one with a coefficient under 0.05 eV Å.", "The remaining notes are on the crystal's structure and ground state.", "The crystal lies 15 meV per atom above another structure of this formula, one from OQMD in space group C2/c."]}, "run_times": {"this_property": ["r²SCAN+SOC single point with band energies (20 atoms, 24 k-points, with a search for the band edges): 12 min on 16 vCPUs (AMD EPYC)."]}}